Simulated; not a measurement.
{"formula": "CuCrZrS4", "space_group": "Imma", "property": "surface energy and band edges", "of": {"face": "(1 1 0)", "termination": "half a plane of Cu, with S at 1.17 Å beneath it as cut"}, "method": {"name": "r²SCAN on a slab, with HSE06 for the band edges that are marked so", "program": "dft", "known_error": "Magnets with a gap are untested, and on ten faces of other crystals ionisation energies were on average 0.8 eV too low in r²SCAN and 0.4 eV off in HSE06, and up to 1.7 and 1.1 too low."}, "notes": ["Those differ slightly, which adds to the error of any difference between the runs, and can by itself fail a check.", "The slab was started in the crystal's magnetic order, and no other was tried at the face.", "The moments are sizes, for each element's outermost atoms, however deep those lie. Each is within a sphere whose radius is about 0.4 of its atom's shortest bond, so a change in that bond at the face changes the value by that alone.", "The cut leaves half of one plane on each side, and a face that ends in a whole plane can have very different values.", "The slab's atoms weren't shaken in DFT, so any distortion that orders the orbitals at the face may have been missed. In our tests with a U on six faces whose ions have a choice of orbitals, shaking lowered two surface energies, by 12 and 23%.", "The slab is bare and stoichiometric. A learned potential (PET-OMat) chose its cut and starting positions, from which r²SCAN relaxed it, with its middle held. A reconstruction may have been missed.", "The remaining notes are on the crystal's structure and ground state.", "r²SCAN can choose the wrong magnetic order, or give one to a crystal that really has none."], "caution": "Some of these results are doubtful; see the notes after them.", "values": {"surface_energy_J_per_m2": 0.64, "ionisation_energy_eV": 5.39, "electron_affinity_eV": 5.08, "ionisation_energy_hse06_eV": 5.85, "electron_affinity_hse06_eV": 4.97, "gap_at_face_eV": 0.31, "tensile_surface_stress_averaged_over_directions_N_per_m": 0.3, "outer_atoms_move_out_from_slab_middle_A": {"Cu": -1.67}, "moment_within_spheres_of_topmost_atoms_μB": {"Cr": 2.67}, "their_moment_within_spheres_in_the_crystal_μB": {"Cr": 2.76}}, "structure": {"cell": {"a": 7.245, "b": 7.204, "c": 10.112}, "sites": [["Cu", "4e", 0, 0.25, 0.6203], ["Cr", "4a", 0, 0, 0], ["Zr", "4c", 0.25, 0.25, 0.25], ["S", "8h", 0, -0.0006, 0.7581], ["S", "8i", 0.2291, 0.25, 0.9977]], "relaxed_in": "r²SCAN", "starting_structure": "a calculated one from the Materials Project", "slab": {"atoms": 112, "thickness_A": 20.4, "surface_cell": {"a": 10.11, "b": 10.22, "gamma": 90.0}}}, "ground_state": {"method": "r²SCAN", "program": "dft", "energy_above_hull_meV_per_atom": 0, "magnetic_order": "antiferromagnetic"}, "notes_on_the_results": {"notes": ["Relaxing forms new Cu–S bonds of 2.34 Å in place of severed ones.", "It moves Cu atoms by up to 1.9 Å, so the values are of a face that has rearranged, and may no longer end as it was cut.", "The cut breaks 3.9 Cr–S (2.45 Å), 3.9 Cu–S (2.28 to 2.30 Å) and 3.9 Zr–S (2.55 Å) bonds per nm², for the two new faces together.", "Another cut of this face, which the learned potential puts about as low or lower, wasn't calculated to the end or failed a check.", "The remaining notes are on the crystal's structure and ground state.", "Without a U, the gap in r²SCAN of a compound with moments on an open d shell can be several times too narrow."]}, "run_times": {"this_property": ["The learned potential PET-OMat, first guess at the structure, which DFT may not use (28 atoms): 18 s on 4 vCPUs (Intel Xeon).", "The learned potential PET-OMat, screening and relaxations of candidate slabs, 4 runs: from 77 s (at most 96 atoms, 1 face) to 5.8 min (at most 200 atoms, 5 faces) on 16 vCPUs, summing to 11 min.", "r²SCAN single point, 15 runs (spin-polarised): from 28 s (56 atoms, 9 k-points, cell with vacuum) to 8.3 min (84 atoms, 64 k-points, cell with vacuum) on 16 vCPUs, summing to 50 min.", "r²SCAN single point (112 atoms, 36 k-points, spin-polarised, cell with vacuum): 5.6 min on 32 vCPUs (AMD EPYC).", "r²SCAN single point, 3 runs (28 atoms, spin-polarised): from 44 s (63 k-points) to 77 s (72 k-points) on 4 vCPUs, summing to 3.0 min.", "r²SCAN single point, 2 runs (56 atoms, spin-polarised, cell with vacuum): 76 s (16 k-points) and 6.5 min (12 k-points) on 16 vCPUs.", "r²SCAN relaxation in a fixed cell, 2 runs (56 atoms, spin-polarised, cell with vacuum): 88 s (16 k-points, 5 steps) and 2.3 min (8 k-points, 7 steps) on 16 vCPUs (AMD EPYC).", "r²SCAN relaxation in a fixed cell, 5 runs (spin-polarised, cell with vacuum): from 3.0 min (84 atoms, 16 k-points, 5 steps) to 5.8 min (84 atoms, 9 k-points, 9 steps) on 16 vCPUs (AMD EPYC), summing to 24 min.", "r²SCAN single point with band energies, 4 runs (spin-polarised): from 23 s (28 atoms, 32 k-points, bands at 1 k-point) to 8.6 min (84 atoms, 40 k-points, bands at 14 k-points, cell with vacuum) on 16 vCPUs (AMD EPYC), summing to 18 min.", "r²SCAN single point with band energies (28 atoms, 18 k-points, bands at 1 k-point, spin-polarised): 23 s on 4 vCPUs (AMD EPYC).", "HSE06 single point (28 atoms, 18 k-points, spin-polarised): 68 s on 16 vCPUs (Intel Xeon).", "PBEsol+U single point, 6 runs (28 atoms, 4 k-points, spin-polarised): 16 to 32 s each on 4 vCPUs, summing to 2.2 min.", "PBEsol+U search for the lowest filling of the orbitals (28 atoms, 4 k-points, spin-polarised, light settings): 16 s on 4 vCPUs (Intel Xeon Platinum 8488C).", "HSE06 single point (28 atoms, 18 k-points, spin-polarised): 3.3 min on 32 vCPUs (Intel Xeon).", "HSE06 single point, 3 runs (spin-polarised, cell with vacuum): from 9.0 min (56 atoms, 9 k-points) to 14 min (56 atoms, 6 k-points) on 16 vCPUs (AMD EPYC), summing to 34 min.", "Together these used 45 vCPU-hours.", "These runs were for 5 cuts of its faces together."]}}